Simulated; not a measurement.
{"formula": "Ag2Zn2Cl7", "space_group": "C2/m", "property": "magnetic ground state among collinear orders", "method": {"name": "r²SCAN+rVV10", "program": "dft", "known_error": "On insulators without a U in our tests, it told rightly whether a magnet has a net moment or is an antiferromagnet in 124 of 135, missed measured ordered moments by 0.4 μB on average, and gave an order to 9 of 22 that really have none. Its competing phases and elements may have used any of our builds. Put on one zero, their energies agreed within 0.13 meV per atom in nine of ten, but about one magnetic run in fifty ended in another state."}, "notes": ["The moments are spins alone, and a site's is that within a sphere whose radius is about 0.4 of its atom's shortest bond.", "A label such as Cl2 counts that element's sites, in the structure's order."], "caution": "Some of these results are doubtful; see the notes after them.", "values": {"magnetic_order": "antiferromagnetic", "kind_of_order_is_decided_in_this_method": true, "net_moment_μB_per_formula_unit": 0.0, "site_moments_μB": {"Ag": [0.17, -0.17], "Cl2": [0.09, -0.09], "Cl3": [0.04, -0.04]}, "list_of_orders": [{"order": "the ground state's order (spins opposed in all of the Ag–Ag pairs at 4.59 Å and none at 6.42 Å)", "energy_meV_per_magnetic_atom": -4.7}, {"order": "spins opposed in all of the Ag–Ag pairs at 4.59 Å and all at 6.42 Å", "energy_meV_per_magnetic_atom": -3.9}, {"order": "spins opposed in half of the Ag–Ag pairs at 4.59 Å and all at 6.42 Å", "energy_meV_per_magnetic_atom": -2.1}, {"order": "spins opposed in half of the Ag–Ag pairs at 4.59 Å and none at 6.42 Å", "energy_meV_per_magnetic_atom": -1.8}, {"order": "parallel spins", "energy_meV_per_magnetic_atom": 0}]}, "structure": {"cell": {"a": 8.876, "b": 10.526, "c": 6.416, "beta": 108.5}, "sites": [["Ag", "4g", 0, 0.3057, 0], ["Zn", "4i", 0.223, 0, 0.4027], ["Cl", "2c", 0, 0, 0.5], ["Cl", "4i", 0.4151, 0, 0.7392], ["Cl", "8j", 0.2376, 0.1794, 0.224]], "relaxed_in": "r²SCAN+rVV10", "starting_structure": "a calculated one from the Alexandria database"}, "ground_state": {"method": "r²SCAN+rVV10", "program": "dft", "energy_above_hull_meV_per_atom": 94}, "notes_on_the_results": {"notes": ["By their coarse meshes of k-points, the list's energies can be several meV off.", "Spins are parallel out to 4.09 Å, and opposed in all of the Ag–Ag pairs at 4.59 Å and in none at 6.42 Å. The spins form alternating (100) layers, 4.2 Å apart.", "This is the lowest state found from 18 collinear starts. The list's distances and energies, per Ag, are from rougher runs with fewer k-points, on the structure relaxed from parallel spins. With the full k-points, and relaxed only where that promised a gain, this state lies 5.0 meV per Ag below parallel spins. Relaxing this order promised next to no gain, so its structure is the one to which the parallel start relaxed. The list leaves out further states, from +0.8 up.", "In r²SCAN+rVV10, a gap as narrow as this crystal's is often half the real one, or less."]}}